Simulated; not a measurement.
{"formula": "TlPdPaS3", "space_group": "Cmcm", "property": "effective masses", "method": {"name": "r²SCAN+rVV10 without spin–orbit coupling or phonons, as the bare bands' conductivity masses, averaged over each edge's carriers at 300 K", "program": "The DFT code and BoltzTraP2 26.3.1"}, "notes": ["A carrier's mass is the harmonic mean over directions.", "The distance to the next band is the least at one k-point, among the states within 0.1 eV of the edge.", "In reality an actinide's 5f bands are much changed by spin–orbit coupling and by correlation, which are left out, so the figures for any edge that is made of them are only a rough guide.", "Coordinates of k are in the reciprocal axes of the conventional cell.", "The remaining notes are on the crystal's structure and ground state.", "Few compounds of Pa have been made, so a missing competing phase is likelier than usual.", "Without spin–orbit coupling, a narrow gap in r²SCAN+rVV10 of a compound of Sb, Te, Hg or Tl can be too wide as well as too narrow.", "With spin–orbit coupling a gap in r²SCAN+rVV10 is usually too narrow, so it needn't be nearer the real one than the gap without."], "caution": "Some of these results are doubtful; see the notes after them.", "structure": {"cell": {"a": 3.99, "b": 13.522, "c": 10.253}, "sites": [["Tl", "4c", 0, 0.2521, 0.25], ["Pd", "4c", 0, 0.5555, 0.25], ["Pa", "4a", 0, 0, 0], ["S", "4c", 0, 0.9444, 0.25], ["S", "8f", 0, 0.37, 0.536]], "relaxed_in": "r²SCAN+rVV10", "starting_structure": "a calculated one from the Alexandria database"}, "values": {"electron_mass_mₑ": 6.6, "electron_masses_by_direction_mₑ": {"along a": 3.0, "along b": 9.4, "along c": 46}, "electron_density_of_states_mass_mₑ": 11, "effective_density_of_conduction_states_at_300_K_per_cm3": 9.5e+20, "conduction_bottom_at": "zone-boundary point k = (0.5, 0.5, 0)", "distance_to_the_next_conduction_band_eV": 0.0, "hole_mass_mₑ": 1.6, "hole_masses_by_direction_mₑ": {"along c": 1.0, "along b": 1.7, "along a": 2.7}, "hole_density_of_states_mass_mₑ": 2.1, "effective_density_of_valence_states_at_300_K_per_cm3": 7.5e+19, "valence_top_at": "Γ", "distance_to_the_next_valence_band_eV": 0.06}, "ground_state": {"method": "r²SCAN+rVV10", "program": "dft", "energy_above_hull_meV_per_atom": 0, "magnetic_order": "none"}, "notes_on_the_results": {"notes": ["HSE06 puts the conduction bottom near k = (0.44, 0.67, 0), so the electrons' masses may differ from these."], "on_the_method": {"known_error": "We have no test on bands as narrow as its electrons', whose masses depend strongly on the functional, and whose real carriers often hop as small polarons."}}, "run_times": {"this_property": ["r²SCAN+rVV10 single point with band energies, 5 runs (12 atoms, 96 k-points): from 9 s (bands at 48 k-points) to 24 s (bands at 320 k-points) on 16 vCPUs (Intel Xeon), summing to 90 s.", "r²SCAN+rVV10 single point with band energies, 2 runs (12 atoms, 96 k-points): 23 s (bands at 1 k-point) and 25 s (bands at 6 k-points) on 4 vCPUs (Intel Xeon).", "BoltzTraP2, band interpolation and Boltzmann transport (12 atoms, 12 bands, 534 irreducible k-points): 27 s on 4 vCPUs (AMD EPYC).", "Together these used 29 vCPU-minutes."]}}